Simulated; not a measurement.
{"formula": "NdBi2O4Cl", "space_group": "P4/mmm", "property": "surface energy and band edges", "of": {"face": "(1 1 4)", "termination": "BiO2, with NdCl at 0.25 Å beneath it as cut"}, "method": {"name": "r²SCAN on a slab, with HSE06 for the band edges that are marked so", "program": "our DFT code", "known_error": "In our tests on ten faces, ionisation energies were on average 0.4 eV off in HSE06 and 0.8 in r²SCAN, and up to 1.1 and 1.7 too low (MgO), and seven faces' affinities 0.3 and 0.4 eV off on average, and up to 0.9 and 1.2; the surface energy is untested."}, "notes": ["The band edges are the crystal's own, and leave out the face's states in the gap.", "The cut breaks 10.0 Bi–Cl (3.42 Å), 5.0 Bi–O (2.24 Å) and 5.0 Nd–O (2.45 Å) bonds per nm², for the two new faces together.", "The band edges leave out the 4f levels of Nd, which may really lie in the gap and set the ionisation energy or the affinity.", "The slab is bare and stoichiometric. A learned potential (PET-OMat) chose its cut and starting positions, from which r²SCAN relaxed it, with its middle held. A reconstruction may have been missed.", "The remaining notes are on the crystal's structure and ground state.", "Nd is calculated as trivalent, with its 4f electrons held in the core, so their moment and levels are left out. Its PAW file is pslibrary's, regenerated with an added f projector that was set by agreement with VASP.", "The gap in r²SCAN is typically 20 to 30% too narrow, by our tests.", "With spin–orbit coupling a gap in r²SCAN is usually too narrow, so it needn't be nearer the real one than the gap without.", "The ground state's values with spin–orbit coupling are our DFT code's without it, plus the changes that VASP finds in r²SCAN, since our DFT code can't add it with our PAW files that hold 4f electrons in the core."], "caution": "The crystal's structure or ground state is in some doubt; see the notes after the results.", "structure": {"cell": {"a": 3.925, "c": 9.087}, "sites": [["Nd", "1a", 0, 0, 0], ["Bi", "2h", 0.5, 0.5, 0.281], ["O", "4i", 0, 0.5, 0.1621], ["Cl", "1b", 0, 0, 0.5]], "relaxed_in": "r²SCAN", "starting_structure": "a measured one from the Crystallography Open Database", "slab": {"atoms": 72, "thickness_A": 15.8, "surface_cell": {"a": 5.55, "b": 14.35, "gamma": 90.0}}}, "values": {"surface_energy_J_per_m2": 0.77, "ionisation_energy_eV": 5.72, "electron_affinity_eV": 3.99, "ionisation_energy_hse06_eV": 6.13, "electron_affinity_hse06_eV": 3.87, "gap_at_face_eV": 1.29, "filled_surface_states_above_valence_top_eV": 0.44, "tensile_surface_stress_averaged_over_directions_N_per_m": -0.6, "outer_atoms_move_out_from_slab_middle_A": {"Bi": 0.01, "O": -0.1}}, "ground_state": {"method": "r²SCAN", "program": "our DFT code", "energy_above_hull_meV_per_atom": 0, "magnetic_order_without_4f_moments": "none"}, "notes_on_the_results": {"notes": ["The values leave out spin–orbit coupling, which takes the crystal's gap from 1.73 to 1.59 eV, and can move both band edges.", "The remaining notes are on the crystal's structure and ground state.", "The ground state's band edges weren't searched for again with spin–orbit coupling, so its gap with that may be too wide."]}, "run_times": {"this_property": ["The learned potential PET-OMat, first guess at the structure, which DFT may not use (8 atoms): 8 s on 4 vCPUs (AMD EPYC).", "The learned potential PET-OMat, screening and relaxations of candidate slabs, 3 runs (at most 128 atoms): from 56 s (1 face) to 5.8 min (13 faces) on 16 vCPUs (AMD EPYC), summing to 8.2 min.", "Our DFT code, r²SCAN relaxation in a fixed cell, 6 runs (cell with vacuum): from 19 s (48 atoms, 9 k-points, 2 steps) to 56 s (48 atoms, 10 k-points, 7 steps) on 16 vCPUs (Intel Xeon), summing to 4.1 min.", "Our DFT code, r²SCAN single point, 7 runs: from 18 s (8 atoms, 108 k-points) to 83 s (32 atoms, 16 k-points, cell with vacuum) on 4 vCPUs (Intel Xeon), summing to 4.3 min.", "Our DFT code, r²SCAN single point, 5 runs (cell with vacuum): from 17 s (48 atoms, 16 k-points) to 76 s (48 atoms, 12 k-points) on 16 vCPUs (Intel Xeon), summing to 3.5 min.", "Our DFT code, r²SCAN single point with band energies, 3 runs (cell with vacuum): from 25 s (48 atoms, 12 k-points, bands at 21 k-points) to 1.7 min (72 atoms, 8 k-points, bands at 18 k-points) on 16 vCPUs, summing to 2.7 min.", "Our DFT code, r²SCAN single point with band energies (8 atoms, 64 k-points, bands at 1 k-point): 6 s on 4 vCPUs (Intel Xeon).", "Our DFT code, HSE06 single point with band energies (8 atoms, 64 k-points, bands at 1 k-point): 19 s on 16 vCPUs (AMD EPYC).", "Our DFT code, HSE06 single point, 3 runs (cell with vacuum): from 4.1 min (32 atoms, 9 k-points) to 16 min (48 atoms, 3 k-points) on 16 vCPUs, summing to 26 min.", "Together these used 12 vCPU-hours.", "These runs were for 3 cuts of its faces together."]}}